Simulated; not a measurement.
{"formula": "Ba2Pt4InSn", "space_group": "P-3m1", "property": "orbital make-up of the electronic states", "method": {"name": "r²SCAN, with Löwdin's projections of the states", "program": "our DFT code", "known_error": "In our tests on 61 crystals, our DFT code and VASP agreed within 0.05 eV on a centre and 1 point on a share nine times in ten, but another choice of orbitals often changes a share by 10 to 60% of itself, and typically moves a centre by 0.1 eV, or by 0.3 for an early metal's d and 0.7 for a metal's p."}, "notes": ["Our DFT code projects the states on free atoms' orbitals, made orthogonal by Löwdin's method, and our own script averages over energy, so counts and shares are approximate.", "A shell's centre is the mean energy of the middle 80% of its filled states, over all its element's atoms, and its marks are the means around their 10% and 90% points. Its count includes its share of the bonds, so a formally empty shell has one too.", "Energies are from the Fermi level, and states are counted down to −12 eV, or −17 for Ba 5p, In 5s, In 5p, Sn 5s and Sn 5p. A shell may have gaps between its marks, so its centre is a mean and needn't be a level. Weight in a distant band can pull a mark far out, and the centre too.", "Densities of states are of both spins, and are converged to about 5%, except beside narrow peaks and in dips. Those at the Fermi level are averaged over about 0.1 eV, so beside a steep edge they take in its tail.", "The rest of the states lies in shells that aren't named, such as most elements' outer s, or in no orbital, as between the atoms. Most metals' empty p shells aren't projected on, so their neighbours' counts and shares take in part of that weight.", "The empty d shell of Ba is projected on for the shares, and not for the counts.", "The d shell of Ba is wide enough to take in part of the neighbours' states, so its weight at the Fermi level can be too high.", "These states are calculated without spin–orbit coupling, which would split Ba 5p, In 5p, Pt 5d and Sn 5p."], "structure": {"cell": {"a": 4.636, "c": 11.149}, "sites": [["Ba", "2d", "1/3", "2/3", 0.2518], ["Pt", "2d", "1/3", "2/3", 0.5453], ["Pt", "2d", "1/3", "2/3", 0.9606], ["In", "1a", 0, 0, 0], ["Sn", "1b", 0, 0, 0.5]], "relaxed_in": "r²SCAN", "starting_structure": "a calculated one from the Open Quantum Materials Database"}, "values": {"filled_shells": {"Ba 5p": {"electrons_per_atom": 6.0, "centre_eV": -13.63, "lower_mark_eV": -13.8, "upper_mark_eV": -13.3}, "Pt 5d": {"electrons_per_atom": 9.2, "centre_eV": -2.95, "lower_mark_eV": -4.7, "upper_mark_eV": -1.5}, "In 5s": {"electrons_per_atom": 1.3, "centre_eV": -6.25, "lower_mark_eV": -8.0, "upper_mark_eV": -1.8}, "In 5p": {"electrons_per_atom": 2.3, "centre_eV": -3.2, "lower_mark_eV": -6.4, "upper_mark_eV": -0.5}, "Sn 5s": {"electrons_per_atom": 1.5, "centre_eV": -8.1, "lower_mark_eV": -9.5, "upper_mark_eV": -2.4}, "Sn 5p": {"electrons_per_atom": 3.0, "centre_eV": -3.41, "lower_mark_eV": -6.1, "upper_mark_eV": -0.5}}, "states_at_the_fermi_level_per_eV_per_atom": 0.41, "mean_states_per_eV_per_atom_in_ranges_from_the_fermi_level": {"−1.5 to 0 eV": 0.53, "−0.3 to 0 eV": 0.37, "0 to 0.3 eV": 0.38, "0 to 1.5 eV": 0.48}, "shares_at_the_fermi_level_percent": {"Pt 5d": 30, "Ba 5d": 17, "Sn 5p": 16, "In 5p": 14, "In 5s": 2, "Sn 5s": 1, "the rest": 18}, "states_at_the_fermi_level_per_eV_per_atom_of_its_element": {"Ba 5d": 0.28, "Pt 5d": 0.25, "In 5s": 0.068, "In 5p": 0.47, "Sn 5s": 0.044, "Sn 5p": 0.52}}, "ground_state": {"method": "r²SCAN", "program": "our DFT code", "energy_above_hull_meV_per_atom": 60, "magnetic_order": "none"}, "notes_on_the_results": {"notes": ["Within 1.5 eV of the Fermi level the density of states, per eV and atom and averaged over about 0.1 eV, is highest (1.42) at the lower end of that range. Within 1.5 eV of the Fermi level it is lowest (0.33) at −0.20 eV."]}, "run_times": {"this_property": ["Our DFT code, r²SCAN single point with density of states, 2 runs (8 atoms, 324 k-points, 1,536-point k-mesh for the density of states): 16 to 18 s each on 16 vCPUs (AMD EPYC).", "Of these, the runs added for the analysis of the shells (methods run: r²SCAN) used 4.3 vCPU-minutes.", "Of these, the runs added for the analysis of the Fermi level (methods run: r²SCAN) used 4.8 vCPU-minutes.", "A calculation may also rest on runs that weren't added for it."]}}